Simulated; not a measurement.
{"formula": "MgFeAl4", "space_group": "Pmma", "property": "magnetic moments under pressure", "method": {"name": "r²SCAN, from cells of slightly less and more volume with the shape and atoms relaxed, at 0 K", "program": "dft", "known_error": "In our tests of r²SCAN on three strongly magnetic metals, the net moment's fall with pressure was within 12% of the measured one in two of them, but three times too small in YFe₂, and in 29 crystals whose d ln m/d ln V was 1 or more, another meta-GGA found no magnetic order in half, and typically differed by a factor of two in the rest."}, "notes": ["The remaining notes are on the crystal's structure and ground state.", "r²SCAN puts the magnetic metals Cr, Fe and Co too low in energy beside many of their compounds, so one that has been made can seem unstable, most of all where that element is among its competing phases.", "r²SCAN can give a metal moments that are too large, or that the real one lacks, and can choose the wrong order."], "values": {"log_moment_slope_with_log_volume": 2.11, "hydrostatic_bulk_modulus_GPa": 73.4}, "structure": {"cell": {"a": 8.218, "b": 3.367, "c": 6.94}, "sites": [["Mg", "2e", 0.25, 0, 0.4254], ["Fe", "2e", 0.25, 0, 0.8184], ["Al", "2a", 0, 0, 0], ["Al", "2f", 0.25, 0.5, 0.0764], ["Al", "4j", 0.0559, 0.5, 0.6892]], "relaxed_in": "r²SCAN", "starting_structure": "a calculated one from the Alexandria database"}, "ground_state": {"method": "r²SCAN", "program": "dft", "energy_above_hull_meV_per_atom": 57, "magnetic_order": "ferromagnetic"}, "notes_on_the_results": {"notes": ["With 2% less and more volume (steps of 0.02 in ln V), and the shape and atoms relaxed, in the same magnetic order, the pressure changes by +1.55 and −1.38 GPa, which is a bulk modulus of 73.4 GPa. Each 1% of volume changes a by 0.06%, b by 0.94% and c by 0.00%.", "The integral of the spin density's size, which is 0.28 μB per atom, changes by −4.14% when squeezed and by +4.29% when stretched, so d ln m/d ln V is 2.11. The net moment changes by −0.030 and +0.039 μB per formula unit."]}, "run_times": {"this_property": ["r²SCAN relaxation in a fixed cell, 8 runs (12 atoms, 480 k-points, spin-polarised): from 23 s (2 steps) to 50 s (4 steps) on 16 vCPUs, summing to 4.9 min."]}}